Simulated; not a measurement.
{"formula": "CaCu6Sn6", "space_group": "Immm", "property": "plasma frequency and Fermi velocity", "method": {"name": "r²SCAN", "program": "The DFT code and BoltzTraP2 26.3.1", "known_error": "In our tests on 28 metals, its plasma frequencies missed the measured ones by 13% in the median and were mostly too high, most of all in the magnets Fe and FeSn, at 1.7 and 2.6 times the measured."}, "notes": ["BoltzTraP2 interpolated the bands from 8092 irreducible k-points. The sums over the Fermi surface are at 300 K, without spin–orbit coupling. The plasma frequency is Drude's, unscreened. All electrons are taken to have one mean free path λ, which isn't calculated. Correlations that make electrons heavier are left out.", "The remaining notes are on the crystal's structure and ground state.", "r²SCAN puts grey tin, the reference for Sn, about 0.1 eV per atom too far below white tin, the metal (against the real difference in Mehl et al., arXiv:2010.07168). So a metal's formation energy can be about 0.1 eV too high for each Sn atom, as our fit to measured intermetallics also finds, with a wide scatter. That changes its energy above the hull only where elemental Sn is a competing phase."], "structure": {"cell": {"a": 5.554, "b": 8.964, "c": 9.633}, "sites": [["Ca", "2a", 0, 0, 0], ["Cu", "4h", 0, 0.249, 0.5], ["Cu", "8k", 0.25, 0.25, 0.25], ["Sn", "4g", 0, 0.3387, 0], ["Sn", "4i", 0, 0, 0.3348], ["Sn", "4j", 0.5, 0, 0.1665]], "relaxed_in": "r²SCAN", "starting_structure": "a calculated one from the Alexandria database"}, "values": {"plasma_frequency_eV": 4.89, "rms_fermi_velocity_1e5_m_per_s": 7.55, "resistivity_times_mean_free_path_1e-16_ohm_m2": 16.5, "lowest_plasma_frequency_eV": 3.89, "highest_plasma_frequency_eV": 5.42, "resistivity_times_mean_free_path_along_best_axis_1e-16_ohm_m2": 13.6, "resistivity_times_mean_free_path_along_worst_axis_1e-16_ohm_m2": 25.6}, "ground_state": {"method": "r²SCAN", "program": "dft", "energy_above_hull_meV_per_atom": 103, "magnetic_order": "none"}, "notes_on_the_results": {"notes": ["The plasma frequency is 5.42 eV along c, 5.20 along a and 3.89 along b, with a root mean square of 4.89. On their own k-mesh, these sums have 0.30 states per eV and atom at the Fermi level.", "The resistivity times λ is 13.6 × 10⁻¹⁶ Ω m² along c, 14.4 along a and 25.6 along b, with a harmonic mean of 16.5."]}, "run_times": {"this_property": ["r²SCAN single point with band energies, 22 runs (13 atoms, 180 k-points): from 9 s (bands at 59 k-points) to 76 s (bands at 899 k-points) on 16 vCPUs, summing to 13 min.", "BoltzTraP2, band interpolation and Boltzmann transport, 5 runs (13 atoms, 6 bands): from 5 s (59 irreducible k-points) to 48 s (2,811 irreducible k-points) on 4 vCPUs (AMD EPYC), summing to 78 s.", "BoltzTraP2, band interpolation and Boltzmann transport (13 atoms, 6 bands, 8,092 irreducible k-points): 3.4 min on 32 vCPUs (AMD EPYC).", "Together these used 5.4 vCPU-hours."]}}